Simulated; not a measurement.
{"material": "amorphous Zr₆₃Si₂₃Ba₁₄ oxide", "nominal_atomic_percent": {"Ba": 4.9, "O": 65.03, "Si": 8.04, "Zr": 22.03}, "how_its_cells_were_made": "The learned potential PET-MAD-S 1.6 cooled 6 melts of about 100 atoms (starting temperature 3900 to 4400 K) at 87 to 98 K/ps, with its pressure corrected to DFT's, to 45% of their starting temperature, and then to 300 K in a few ps. VASP, in r²SCAN+rVV10 without spin, then relaxed each glass's atoms and volume at 0 K. Springs kept the hot anions from pairing. So fast a quench leaves more disorder than a real glass has, and the composition may really crystallise or unmix.", "cell": "Number 1 of 6. One cell's values scatter about the glass's.", "atoms_in_the_cell": {"Ba": 5, "O": 65, "Si": 8, "Zr": 22}, "structure": {"method": "A learned potential's quench, last relaxed in r²SCAN+rVV10 by our DFT code.", "cubic_cell_side_angstrom": 11.056, "positions_angstrom": {"Ba": [[0.77, 2.05, 7.52], [2.26, 3.43, 3.64], [6.68, 9.66, 6.86], [0.16, 8.82, 0.19], [3.36, 7.6, 8.63]], "O": [[9.52, 7.22, 4.11], [1.39, 1.11, 4.83], [0.82, 8.46, 8.68], [6.96, 6.65, 2.49], [3.88, 9.1, 6.04], [7.79, 5.35, 4.53], [4.53, 8.13, 3.09], [2.21, 0.37, 1.87], [10.53, 9.54, 3.61], [9.44, 0.66, 3.71], [5.88, 4.35, 10.66], [7.27, 6.4, 10.14], [5.59, 6.01, 7.75], [9.93, 4.36, 3.67], [8.7, 6.67, 6.71], [5.11, 5.55, 4.88], [7.36, 4.23, 6.81], [5.66, 10.39, 2.62], [7.33, 1.41, 2.15], [0.28, 6.86, 2.35], [8.13, 0.72, 7.8], [7.86, 9.61, 4.46], [4.15, 6.19, 10.63], [9.93, 10.05, 7.92], [9.52, 2.76, 6.08], [10.6, 0.03, 1.24], [9.82, 0.65, 9.98], [2.35, 5.36, 1.51], [10.75, 3.06, 9.73], [2.37, 8.17, 1.47], [4.77, 2.42, 0.76], [9.79, 4.78, 8.02], [0.14, 2.23, 2.44], [9.14, 2.26, 0.82], [3.95, 0.32, 4.01], [2.26, 6.8, 3.79], [5.87, 2.4, 7.74], [9.63, 7.42, 9.49], [3.51, 1.32, 7.04], [1.5, 0.77, 10.17], [8.37, 9.75, 2.06], [1.96, 9.6, 3.99], [4.03, 3.36, 9.02], [9.06, 7.18, 0.97], [1.39, 10.57, 7.08], [1.2, 5.77, 8.12], [9.53, 5.1, 10.67], [0.02, 8.39, 6.33], [4.46, 0.77, 9.43], [4.04, 10.29, 0.48], [4.9, 2.9, 3.59], [7.95, 3.41, 9.49], [6.86, 0.92, 10.75], [0.2, 5.87, 5.78], [1.9, 3.91, 6.17], [8.06, 9.97, 9.91], [6.13, 7.86, 5.11], [6.11, 8.51, 0.77], [7.73, 4.12, 2.01], [5.37, 9.12, 8.96], [2.16, 2.88, 0.48], [4.98, 5.04, 1.85], [7.42, 2.75, 4.34], [6.36, 0.74, 5.58], [2.79, 6.49, 6.28]], "Si": [[8.96, 10.92, 8.89], [1.93, 6.76, 2.15], [9.49, 4.01, 9.45], [8.81, 6.56, 10.57], [1.63, 5.4, 6.59], [4.39, 1.91, 8.27], [0.35, 9.47, 7.52], [9.02, 10.15, 3.52]], "Zr": [[6.9, 2.78, 0.45], [3.55, 9.86, 2.46], [9.09, 2.6, 2.92], [3.74, 4.27, 0.32], [3.23, 1.08, 0.07], [5.81, 10.08, 10.49], [0.63, 0.28, 3.2], [0.23, 1.86, 0.26], [6.79, 6.22, 6.13], [8.59, 0.22, 0.66], [5.87, 1.17, 3.69], [9.02, 6.02, 2.68], [5.86, 6.5, 0.55], [7.54, 2.16, 6.42], [6.09, 4.3, 8.63], [0.35, 7.77, 4.34], [9.39, 4.7, 5.73], [10.51, 6.82, 7.81], [6.57, 8.64, 3.03], [6.12, 4.49, 3.47], [2.9, 10.89, 5.64], [4.03, 7.38, 4.92]]}}, "density": {"method": "The volume that VASP's r²SCAN+rVV10 gave after the learned potential's quench.", "known_error": "It was 4% from the measured density (root mean square) in 45 oxide glasses and dense films.", "g_per_cm3": 4.86}, "thermal_conductivity": {"method": "Calculated by the harmonic theory of Allen and Feldman, in r²SCAN+rVV10 without spin, by our plane-wave PAW DFT code. That relaxed the cell's atoms again at its volume, to 0.003 eV/Å, and found its force constants by perturbation theory, at 500 eV and Γ. They were interpolated to 4×4×4 wavevectors, with the long-ranged forces of the Born charges. A mode's diffusivity sums its couplings to the others by the heat flux, and we gave that sum's delta function a Gaussian's standard deviation of 1.2 meV, which is four spacings of the lower half of the modes. The modes have Bose–Einstein statistics, and the structure is frozen at every temperature. Anharmonicity, the long free paths of sound waves, any electrons' heat and a film's interfaces are left out.", "known_error": "It usually reads low, and it failed its check on films. For about 55 bulk oxide glasses at room temperature, it gave a median 0.8 of the measured value, and 0.65 to 1.1 for eight in ten. About a quarter of those were measured as diffusivities, which we multiplied by our own heat capacities. For 19 oxide and nitride films the median was 0.8 too, but that range was 0.5 to 1.6, and it predicted the changes between one laboratory's films no better than assuming none. In–Zn and In–Ga–Zn oxides read 0.45 to 0.75, and no oxide of Hf or Zr could be checked. Other temperatures are nearly unchecked, and the cold values can be much lower still, as Si₃N₄'s was at 100 K.", "at_300_k_w_per_m_k": 0.768, "along_x_y_and_z_at_300_k_w_per_m_k": [0.824, 0.781, 0.7], "by_temperature_w_per_m_k": {"100 K": 0.386, "150 K": 0.536, "200 K": 0.642, "250 K": 0.716, "300 K": 0.768, "400 K": 0.832, "500 K": 0.868, "600 K": 0.889}}, "dielectric_response": {"method": "Perturbation theory in r²SCAN+rVV10 by our DFT code, on a shifted 2×2×2 mesh, with the ions' part from the harmonic modes at Γ. One soft mode can dominate that part in a cell.", "known_error": "These weren't themselves checked against measurements. In 356 oxide cells both constants were a median 2% above those of a method in VASP, whose static constant erred by about 25% against measured oxides. That one was 1.6 to 1.8 times too high for five of nine films with much La or Zr, and only 0.4 to 0.6 of the four highest measured constants, those of Nb₂O₅, SrTa₂O₆, LaLuO₃ and a bismuth borate.", "electronic_dielectric_constant": 3.86, "static_dielectric_constant": 15.5, "mean_born_charges_e": {"Ba": 2.88, "O": -2.27, "Si": 3.4, "Zr": 4.83}}, "run_times": ["r²SCAN+rVV10 relaxation, perturbation theory with a field and Allen–Feldman sums in our DFT code (100 atoms): 535 s on 16 vCPUs (AMD EPYC)."]}